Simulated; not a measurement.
{"formula": "AgTe", "space_group": "Pnma", "property": "spin–orbit splittings at the band edges", "method": {"name": "r²SCAN with spin–orbit coupling", "program": "dft", "known_error": "In our tests on 11 semiconductors with no atom heavier than tellurium, r²SCAN's split-off energies were typically 5% under the measured ones (in Carrier and Wei, arXiv:cond-mat/0403409), while its gaps are usually too narrow, and its spin splittings have had only one test against measurement (Sakano et al., arXiv:1205.3005)."}, "notes": ["The bands, and so the gap, were made self-consistent with spin–orbit coupling, with no atom moved.", "The crystal has an inversion, which with time reversal keeps every level twofold, so no band's spins are split.", "Coordinates of k are in the reciprocal axes of the conventional cell.", "The remaining notes are on the crystal's structure and ground state.", "r²SCAN+rVV10 puts Cu's and Ag's filled d levels too high, so such a compound's gap is typically 0.6 to 1.1 eV too narrow, and can close."], "caution": "The crystal's structure or ground state is in some doubt; see the notes after the results.", "values": {"r²SCAN_gap_without_the_coupling_eV": 0.55, "r²SCAN_gap_with_the_coupling_eV": 0.49, "valence_top_at": "near k = (0, 0, 0.08)", "conduction_bottom_at": "Γ", "valence_spin_splitting_meV": 0, "valence_spin_splitting_coefficient_α_eV_Å": 0, "conduction_spin_splitting_meV": 0, "conduction_spin_splitting_coefficient_α_eV_Å": 0}, "measured": ["Measured: band gap 0.73 eV (orthorhombic)."], "structure": {"cell": {"a": 19.889, "b": 8.942, "c": 4.656}, "sites": [["Ag", "4c", 0.0579, 0.25, 0.2106], ["Ag", "4c", 0.3457, 0.25, 0.2152], ["Ag", "8d", 0.0688, 0.0039, 0.6088], ["Te", "4c", 0.2402, 0.25, 0.8106], ["Te", "4c", 0.4747, 0.25, 0.7989], ["Te", "8d", 0.1586, 0.0227, 0.069]], "relaxed_in": "r²SCAN+rVV10", "starting_structure": "a measured one from the Crystallography Open Database"}, "ground_state": {"method": "r²SCAN+rVV10", "program": "dft", "energy_above_hull_meV_per_atom": 8, "magnetic_order": "none"}, "notes_on_the_results": {"notes": ["Without the coupling, neither edge is a threefold level that lies clear of the other bands, so no split-off energy is given.", "The remaining notes are on the crystal's structure and ground state.", "Learned potentials relaxed some other structures of this formula and put them higher, and DFT didn't calculate them, so one may still be lower."]}, "run_times": {"this_property": ["r²SCAN single point (32 atoms, 12 k-points): 37 s on 4 vCPUs (Intel Xeon).", "r²SCAN single point (32 atoms, 48 k-points): 31 s on 16 vCPUs (Intel Xeon).", "r²SCAN single point with band energies, 2 runs (32 atoms, 30 k-points): 35 s (bands at 12 k-points) and 41 s (bands at 52 k-points) on 16 vCPUs.", "r²SCAN+SOC single point with band energies (32 atoms, 20 k-points, with a search for the band edges over many further k-points): 53 s on 16 vCPUs (AMD EPYC).", "Together these used 45 vCPU-minutes."]}}